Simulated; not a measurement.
{"formula": "SrNiCu2Ga4", "space_group": "R-3m", "property": "relaxed structure and formation energy", "method": {"name": "r²SCAN", "program": "dft", "known_error": "On alloys and other crystals with few anions or none in our tests, it missed measured formation enthalpies by 0.05 eV per atom and volumes by 1.5% on average. Its competing phases and elements may have used any of our builds. Put on one zero, their energies agreed within 0.13 meV per atom in nine of ten, but about one magnetic run in fifty ended in another state."}, "notes": ["A learned potential took the relaxation's first steps, and DFT finished it. No distortion of lower symmetry was looked for, except any that an order of spins or orbitals brings, so the crystal may be unstable against one.", "The hull is built from a list of measured and predicted phases of these elements, in the same method. Most of those were relaxed by a learned potential and then loosely by DFT, which in a few left the potential's cell as it was.", "In our tests the cohesive energies of 22 transition metals missed by 0.4 eV per atom on average, and a compound carries its elements' errors in proportion.", "The states at the Fermi level are averaged over about 0.1 eV.", "A label such as Ga1 counts that element's sites, in the structure's order.", "Our list of phases has no other structure of this formula, so none was compared."], "structure": {"cell": {"a": 4.114, "c": 28.083}, "sites": [["Sr", "3a", 0, 0, 0], ["Ni", "3b", 0, 0, 0.5], ["Cu", "6c", 0, 0, 0.2267], ["Ga", "6c", 0, 0, 0.1335], ["Ga", "6c", 0, 0, 0.4102]], "relaxed_in": "r²SCAN", "before_relaxation": {"source": "a calculated one from the Alexandria database", "space_group": "R-3m", "cell": {"a": 4.171, "c": 28.184}, "sites": [["Sr", "3a", 0, 0, 0], ["Ni", "3b", 0, 0, 0.5], ["Cu", "6c", 0, 0, 0.2282], ["Ga", "6c", 0, 0, 0.1332], ["Ga", "6c", 0, 0, 0.4092]]}}, "values": {"formation_energy_eV_per_atom": -0.301, "energy_above_hull_meV_per_atom": 91, "cohesive_energy_eV_per_atom": 3.5, "band_gap_eV": 0.0, "states_at_fermi_level_per_eV_per_atom": 0.33, "unenhanced_sommerfeld_coefficient_mJ_per_K2_per_mol_of_atoms": 0.79, "density_g_per_cm3": 6.68, "volume_Å3_per_atom": 17.15, "magnetic_order": "none", "dimensions_of_bonding": 3, "is_polar": false, "nearest_neighbours_Å": {"Cu–Ga": 2.49, "Ni–Ga": 2.52, "Sr–Ga": 3.21}, "neighbours": {"Sr": "6 Ga at 3.21 Å [octahedron, angles 80 to 100°]", "Ni": "8 Ga (2 at 2.52 and 6 at 2.55 Å) and 6 Cu at 2.91 Å", "Cu": "7 Ga (3 at 2.49, 3 at 2.52 and 1 at 2.62 Å) and 3 Ni at 2.91 Å", "Ga1": "4 Cu (3 at 2.49 and 1 at 2.62 Å), 3 Ni at 2.55 Å and 3 Ga at 2.86 Å", "Ga2": "3 Cu at 2.52 Å, 1 Ni at 2.52 Å, 3 Ga at 2.86 Å and 3 Sr at 3.21 Å"}, "shortest_distances_of_other_pairs_Å": {"Sr–Cu": 3.82}, "lowest_mixture_of_other_formulas": [{"formula": "SrCu9Ga4", "space_group": "I4/mcm", "share_of_atoms": 0.35, "formation_energy_eV_per_atom": -0.21, "structure_is_from": "Alexandria"}, {"formula": "Ni2Ga3", "space_group": "P-3m1", "share_of_atoms": 0.312, "formation_energy_eV_per_atom": -0.426, "structure_is_from": "the Materials Project"}, {"formula": "SrGa2", "space_group": "P6/mmm", "share_of_atoms": 0.263, "formation_energy_eV_per_atom": -0.602, "structure_is_from": "the Materials Project"}, {"formula": "SrCu2Ga3", "space_group": "Cmcm", "share_of_atoms": 0.075, "formation_energy_eV_per_atom": -0.37, "structure_is_from": "OQMD"}], "energy_above_that_mixture_meV_per_atom": 91}, "notes_on_the_results": {"notes": ["The formation energy is relative to fcc Sr (ferromagnetic in r²SCAN, unlike the real metal; the moments lower that metal by about 8 meV per Sr atom), ferromagnetic fcc Ni, fcc Cu and α-Ga.", "No lower state came from starting with parallel or opposed spins."]}, "run_times": {"relaxation_and_ground_state": ["The learned potential PET-OMat, first guess at the structure, which DFT may not use (8 atoms): 8 s on 4 vCPUs (AMD EPYC).", "r²SCAN single point, 7 runs (8 atoms): from 9 s (338 k-points, light settings) to 17 s (722 k-points) on 4 vCPUs (AMD EPYC), summing to 89 s.", "r²SCAN single point, 3 runs (16 atoms, spin-polarised, light settings): from 11 s (169 k-points) to 23 s (196 k-points) on 16 vCPUs (AMD EPYC), summing to 54 s.", "r²SCAN relaxation (8 atoms, 338 k-points, 5 steps): 8 s on 16 vCPUs (AMD EPYC).", "r²SCAN single point with band energies (8 atoms, 392 k-points, bands at 208 k-points): 11 s on 16 vCPUs (AMD EPYC).", "Together these used 26 vCPU-minutes."]}}